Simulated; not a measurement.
{"formula": "Ir5Pt", "space_group": "Cmmm", "property": "optical response and colour of a metal", "method": {"name": "r²SCAN", "program": "dft", "known_error": "In our tests on 21 metals, its reflectance near 633 nm missed the measured one by 4 percentage points in the median, but by 19 to 28 in copper, TiN and AuAl₂, and in an earlier test by 38 in VN."}, "notes": ["The spectrum is that of independent particles, without local fields or spin–orbit coupling. The free electrons' damping isn't calculated, but taken as 0.1 eV. The transitions between bands are smeared by 0.1 eV, and their lifetimes, which would smooth peaks and dips, are left out.", "A reflectance is a flat surface's at normal incidence, and the colour is that of its mirror reflection in daylight. They and ε are means over polarisations. The film is free-standing and has that mean ε, and the sunlight is AM1.5G. The sphere is far smaller than the wavelength, and a value for a range is a mean over photon energy.", "The lowest plasmon is taken as the first energy at which ε₁ rises through zero with an ε₂ under 2, or under 5 if that zero is sharp."], "caution": "The crystal's structure or ground state is in some doubt; see the notes after the results.", "structure": {"cell": {"a": 3.856, "b": 11.606, "c": 3.857}, "sites": [["Ir", "2a", 0, 0, 0], ["Ir", "4i", 0, 0.3314, 0], ["Ir", "4j", 0, 0.1708, 0.5], ["Pt", "2c", 0.5, 0, 0.5]], "relaxed_in": "r²SCAN", "starting_structure": "a calculated one from the Alexandria database"}, "values": {"unscreened_plasma_energy_of_free_electrons_eV": 8.32, "least_unscreened_plasma_energy_over_polarisations_eV": 7.69, "polarisation_of_plasmon_and_onset": "along c", "lowest_plasmon_eV": null, "interband_onset_eV": null, "reflectance_percent": {"450 nm": 75, "550 nm": 75, "633 nm": 75, "650 nm": 76}, "permittivity_at_633_nm": {"ε1": -24, "ε2": 35}, "interband_ε2": {"0.5 eV": 205, "0.75 eV": 99, "1 eV": 58, "1.25 eV": 44, "1.5 eV": 37, "2 eV": 34, "3 eV": 17, "5 eV": 5.8}, "plasmonic_quality_−ε1/ε2_at_633_nm": 0.67, "colour_CIELAB": {"L*": 89, "a*": 1, "b*": 0, "C*": 1}, "sunlight_absorbed_by_an_opaque_piece_percent": 20, "daylight_through_a_10_nm_film_percent": 10, "width_of_hyperbolic_range_eV": 0.0, "absorption_of_a_small_sphere_in_water_um2_per_um3": {"400 to 700 nm": 7.2, "700 to 1350 nm": 1.8}, "mean_interband_ε2_from_800_to_2500_nm": 77}, "ground_state": {"method": "r²SCAN", "program": "dft", "energy_above_hull_meV_per_atom": 46, "magnetic_order": "none"}, "notes_on_the_results": {"notes": ["The free electrons' plasma energy is 8.32 eV (8.4 along a, 7.7 along b and 8.8 along c). The plasmon is given for light polarised along c, where the crystal conducts best. That polarisation's ε₁ first rises through zero at 7.77 eV, but with an ε₂ of 3.0 that is too damped to count as a plasmon. With such a loss a zero counts only if its width is under a fifth of its energy, and this one's width is 2.39 eV. That polarisation has no plasmon up to 24 eV.", "For light polarised along c, the ε₂ of the transitions between bands is already over 1 at 0.3 eV, the lowest energy that is looked at, so no onset is given.", "At 633 nm, depending on the polarisation, it reflects 76% along a, 74% along b and 76% along c, a contrast of 2 points.", "The absorption of a small sphere of it in water has no strong, clear peak between 0.5 and 5 eV, but rises to 50 μm² per μm³ by 5 eV. The sphere's plasmon needs ε₁ near −3.5 and a small ε₂.", "The remaining notes are on the crystal's structure and ground state.", "Another structure of this formula, one from Alexandria in space group P4/mmm, lies 16 meV per atom below the crystal."]}, "run_times": {"this_property": ["r²SCAN single point with independent-particle optics (6 atoms, 672 k-points, 336-point k-mesh for the optics, 114 bands, k·p interpolation between the k-points): 4.6 min on 4 vCPUs (Intel Xeon)."]}}